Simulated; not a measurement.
{"material": "amorphous SiO₂/largely crystalline HfO₂ with an oxide layer of 75% U and 25% Be", "family": "dipole layers between amorphous silica and largely crystalline hafnia", "design": {"dopant": "Be", "codopant": "U", "share": 75}, "added_cations_1e14_per_cm2": {"Be": 1.81, "U": 5.44}, "method": "Learned potentials made this structure. NEP89 quenched the two films, and PET-MAD relaxed them, and then, with every mass set to 25 u, melted the middle of the stack at 5000 K, held it at 3200 K for 4.5 ps, cooled it to 1400 K in 9 ps and then to 100 K, and relaxed it. r²SCAN at 500 eV (PAW, Γ point, dipole correction) then relaxed it for up to 12 steps, towards 0.12 eV/Å. Atoms tagged 0 stayed where the potentials put them, and those tagged 2 moved as one body. The undoped stacks' and crystalline oxides' values were calculated beforehand in the DFT code, with the same PAW files. A threshold shift is the vacuum step of a blank, which is the same stack with a layer of HfO₂, less this stack's.", "check_against_measurements": "This method missed its check: for six elements, differences between mean shifts were 0.32 V off, where 0.25 was allowed and predicting no change gives 0.44. That supports a large change's direction, and not its size. The other quantities are unchecked. No measured shift was compared for Be. No measured shift was compared for U.", "limits": "There is no silicon channel, gate metal or fixed charge, and the layer was put at the interface by hand. The potentials have no explicit long-range electrostatics. PET-MAD's energies favour large dipoles more than r²SCAN's do, so it probably exaggerates differences between layers. The slab's free faces can set its gap. The melt's height is fixed by an assumed volume for each oxide, which the added thickness mostly repeats.", "note": "This is one small glass. Its step scatters from glass to glass by 0.6 to 1.2 V, depending on the layer, so only the mean of many is a prediction. A state's shares are as the DFT code divides it among the atoms, and another division would give other shares.", "zero_of_the_shifts": "The blank only adds HfO₂ to HfO₂, which should shift nothing, yet its vacuum step lies 0.26 ± 0.05 V from that of the stack with no layer, for an unknown cause. So the zero of these shifts is unsure by about that much, and those from the blank were mostly more negative than the measured ones. This layer's mean shift is negative from the blank and positive from the stack with no layer, so the calculation doesn't show which way it moves a threshold.", "threshold_shift_of_all_cells_V": {"mean": -0.044, "standard_error": 0.062, "cells": 123, "mean_from_the_stack_with_no_layer": 0.228}, "left_out_of_the_mean_because": "the gap was under 0.2 eV", "r2SCAN": {"vacuum_step_hafnia_less_silica_eV": 0.722, "slab_gap_eV": 0.122, "highest_filled_state_shares": {"Si": 0.0, "O": 0.95, "Hf": 0.05, "U": 0.0, "Be": 0.0}, "lowest_empty_state_shares": {"Si": 0.0, "O": 0.08, "Hf": 0.0, "U": 0.92, "Be": 0.0}, "threshold_shift_V": -1.882, "largest_force_left_eV_per_angstrom": 0.157, "dopants": {"Be": {"effective_coordination_number": 3.39, "oxygen_bond_angstrom": 1.577, "share_of_its_oxygens_on_Si": 0.71, "share_of_its_oxygens_on_Hf": 0.43}, "U": {"effective_coordination_number": 3.88, "oxygen_bond_angstrom": 1.96, "share_of_its_oxygens_on_Si": 0.12, "share_of_its_oxygens_on_Hf": 0.58}}, "Si_O_Si_bridges": 43, "oxygens_on_one_Si": 10, "O_O_bonds": 0}, "structure_from_the_learned_potentials": {"cell_angstrom": [10.5, 10.5, 30.0], "elements": "Si Si O O Si O Si O Si Si O O O O O O Si O O Si O O Si O O O O O Si O O O O Si O O Si Si O O Si O Si Si O O Si Si O O O O O O Si O O O O O O O Si O O Si O Si Si O O Si O O O O O O Hf O Hf O O O Hf O O O O O O O Hf O O Hf O O O Hf O Hf Hf Hf Hf O Hf O Hf Hf O Hf O O O O O Hf O O Hf Hf O O Hf Hf O O O O O O O O O Hf Hf O O O Hf O Hf Hf O U Be O U O O O O U O O O O O O O O Be O O U U O U O O O", "tags": "0101000011100001110111100100111111100110000111000101011000111001111011102221111221112111112212221111212212212112212121122121211112111222112111121111111111111111111111111111", "positions_angstrom": [[4.026, 0.804, 6.116], [9.463, 0.214, 13.449], [7.85, 9.579, 5.27], [9.068, 7.195, 14.835], [6.425, 9.243, 6.027], [7.815, 1.216, 8.483], [9.622, 6.257, 5.945], [5.628, 2.714, 8.763], [2.804, 6.716, 9.967], [1.776, 3.23, 10.233], [0.198, 0.825, 12.612], [0.784, 2.546, 5.425], [5.471, 4.987, 5.476], [0.204, 5.222, 5.244], [9.85, 6.064, 7.563], [4.165, 6.74, 8.973], [7.005, 2.173, 9.502], [2.699, 10.497, 11.723], [6.724, 6.075, 7.537], [5.766, 6.385, 8.91], [0.512, 4.236, 9.772], [3.311, 3.79, 9.983], [1.264, 1.945, 13.085], [9.876, 7.841, 5.598], [8.093, 5.905, 5.435], [1.915, 9.787, 9.261], [2.8, 4.302, 5.364], [1.184, 4.244, 7.437], [1.924, 6.214, 12.794], [5.616, 0.697, 13.081], [1.533, 6.446, 8.962], [1.89, 1.893, 9.338], [0.49, 2.137, 17.323], [4.602, 3.904, 9.059], [5.667, 4.973, 9.773], [3.598, 0.368, 7.649], [8.024, 10.09, 8.393], [2.012, 9.407, 10.81], [1.75, 4.928, 13.716], [4.524, 2.376, 5.959], [1.084, 0.961, 5.728], [5.212, 10.276, 5.643], [9.383, 9.387, 5.839], [7.39, 8.367, 10.879], [7.899, 3.445, 10.041], [2.555, 1.258, 13.905], [1.238, 4.073, 5.825], [2.177, 0.593, 8.438], [4.113, 4.438, 7.616], [6.432, 8.913, 12.069], [6.049, 7.687, 5.629], [2.962, 8.112, 10.745], [2.629, 0.649, 5.247], [2.535, 5.793, 11.308], [5.768, 9.594, 13.445], [6.734, 9.429, 7.629], [9.28, 9.691, 7.444], [1.032, 0.646, 7.315], [8.687, 7.426, 11.331], [1.592, 2.857, 11.787], [0.48, 8.961, 11.101], [10.432, 10.447, 5.146], [4.257, 4.004, 6.059], [8.035, 9.49, 9.899], [0.445, 6.888, 12.587], [10.036, 8.093, 12.056], [1.052, 8.374, 14.966], [0.467, 5.274, 8.457], [6.774, 1.575, 12.372], [6.571, 3.169, 12.452], [8.89, 4.672, 12.928], [6.55, 6.152, 5.942], [5.481, 9.825, 24.042], [7.947, 8.406, 22.699], [2.931, 9.949, 24.155], [2.964, 7.069, 13.695], [1.788, 10.371, 19.79], [0.34, 1.259, 22.223], [6.191, 8.249, 16.504], [10.454, 9.976, 24.198], [9.783, 1.402, 23.845], [5.005, 3.001, 19.292], [1.203, 6.562, 20.538], [9.841, 3.226, 19.356], [9.55, 4.74, 23.712], [1.974, 2.852, 20.241], [7.154, 1.422, 18.485], [4.136, 9.458, 13.778], [4.414, 9.173, 16.831], [10.371, 4.581, 21.91], [3.042, 6.606, 24.083], [7.971, 4.554, 22.528], [8.365, 10.234, 19.036], [0.546, 3.065, 23.992], [8.416, 6.432, 24.173], [6.702, 10.01, 22.472], [6.601, 9.204, 14.743], [1.52, 4.792, 18.197], [7.394, 2.826, 21.039], [8.553, 4.335, 20.529], [5.511, 1.35, 22.236], [8.021, 7.085, 18.786], [4.186, 8.288, 23.593], [1.876, 3.061, 22.466], [3.29, 10.104, 18.466], [2.699, 8.315, 22.179], [1.587, 10.012, 22.549], [7.401, 6.474, 16.736], [4.238, 1.102, 23.846], [0.648, 1.439, 19.382], [6.822, 4.399, 15.093], [9.608, 8.081, 23.75], [0.356, 6.492, 24.054], [6.981, 10.26, 20.542], [2.776, 4.854, 22.238], [2.1, 10.128, 16.393], [5.764, 1.792, 24.854], [6.02, 1.564, 20.203], [10.363, 4.97, 15.658], [8.633, 3.012, 24.554], [6.912, 6.38, 22.655], [3.135, 8.426, 15.331], [8.022, 0.922, 23.124], [3.394, 8.124, 19.258], [4.305, 4.989, 23.747], [1.94, 6.73, 18.839], [9.534, 0.791, 20.145], [5.383, 8.208, 21.817], [5.227, 5.431, 21.937], [3.462, 3.066, 23.916], [8.153, 1.065, 13.038], [7.417, 6.211, 20.589], [4.483, 4.378, 17.14], [5.534, 6.818, 24.03], [2.716, 1.197, 22.324], [1.669, 6.516, 22.485], [1.957, 1.714, 16.012], [5.731, 2.068, 16.186], [5.994, 4.345, 24.534], [5.998, 7.562, 18.654], [4.877, 7.01, 20.172], [7.995, 8.914, 17.325], [3.233, 3.647, 18.795], [6.823, 2.859, 23.614], [2.247, 3.704, 15.861], [7.492, 4.845, 11.594], [0.966, 4.152, 14.78], [2.752, 6.625, 16.456], [10.388, 9.121, 16.345], [9.296, 9.16, 13.015], [9.416, 5.644, 18.778], [8.89, 8.467, 19.743], [0.583, 7.8, 17.652], [3.689, 5.286, 15.311], [6.652, 1.25, 10.779], [0.266, 8.336, 22.247], [0.588, 2.662, 14.374], [2.982, 1.736, 17.776], [4.638, 0.249, 19.565], [3.639, 5.574, 19.489], [6.597, 7.309, 9.927], [4.989, 7.071, 15.351], [3.341, 0.176, 13.074], [8.531, 3.491, 16.65], [4.459, 4.256, 14.071], [10.177, 4.12, 17.52], [6.395, 3.224, 17.38], [9.784, 0.175, 15.042], [8.128, 5.645, 14.928], [7.163, 4.334, 18.7], [6.726, 6.024, 12.818], [10.142, 10.374, 17.826]]}, "structure_after_r2SCAN": {"cell_angstrom": [10.5, 10.5, 30.0], "elements": "Si Si O O Si O Si O Si Si O O O O O O Si O O Si O O Si O O O O O Si O O O O Si O O Si Si O O Si O Si Si O O Si Si O O O O O O Si O O O O O O O Si O O Si O Si Si O O Si O O O O O O Hf O Hf O O O Hf O O O O O O O Hf O O Hf O O O Hf O Hf Hf Hf Hf O Hf O Hf Hf O Hf O O O O O Hf O O Hf Hf O O Hf Hf O O O O O O O O O Hf Hf O O O Hf O Hf Hf O U Be O U O O O O U O O O O O O O O Be O O U U O U O O O", "tags": "0101000011100001110111100100111111100110000111000101011000111001111011102221111221112111112212221111212212212112212121122121211112111222112111121111111111111111111111111111", "positions_angstrom": [[4.026, 0.804, 6.116], [9.471, 0.254, 13.366], [7.85, 9.579, 5.27], [9.089, 7.325, 14.658], [6.425, 9.243, 6.027], [7.815, 1.216, 8.483], [9.622, 6.257, 5.945], [5.628, 2.714, 8.763], [2.799, 6.721, 9.935], [1.77, 3.231, 10.222], [0.21, 0.82, 12.499], [0.784, 2.546, 5.425], [5.471, 4.987, 5.476], [0.204, 5.222, 5.244], [9.85, 6.064, 7.563], [4.163, 6.752, 8.934], [7.0, 2.169, 9.484], [2.721, 10.506, 11.644], [6.724, 6.075, 7.537], [5.753, 6.396, 8.894], [0.505, 4.241, 9.766], [3.308, 3.782, 9.968], [1.254, 1.93, 13.044], [9.876, 7.841, 5.598], [8.093, 5.905, 5.435], [1.919, 9.763, 9.216], [2.8, 4.302, 5.364], [1.184, 4.244, 7.437], [1.904, 6.195, 12.743], [5.622, 0.734, 13.027], [1.537, 6.45, 8.922], [1.88, 1.896, 9.323], [0.816, 2.002, 17.568], [4.593, 3.892, 9.053], [5.648, 4.978, 9.753], [3.598, 0.368, 7.649], [8.024, 10.09, 8.393], [2.026, 9.394, 10.768], [1.739, 4.91, 13.674], [4.524, 2.376, 5.959], [1.084, 0.961, 5.728], [5.212, 10.276, 5.643], [9.383, 9.387, 5.839], [7.396, 8.367, 10.863], [7.906, 3.467, 9.946], [2.545, 1.231, 13.85], [1.238, 4.073, 5.825], [2.177, 0.593, 8.438], [4.113, 4.438, 7.616], [6.403, 8.92, 12.007], [6.049, 7.687, 5.629], [2.989, 8.108, 10.709], [2.629, 0.649, 5.247], [2.514, 5.782, 11.255], [5.755, 9.626, 13.383], [6.734, 9.429, 7.629], [9.28, 9.691, 7.444], [1.032, 0.646, 7.315], [8.693, 7.419, 11.289], [1.621, 2.862, 11.768], [0.5, 8.932, 11.046], [10.432, 10.447, 5.146], [4.257, 4.004, 6.059], [8.042, 9.485, 9.885], [0.43, 6.877, 12.534], [10.037, 8.102, 12.014], [1.076, 8.393, 14.811], [0.467, 5.274, 8.457], [6.783, 1.618, 12.342], [6.61, 3.227, 12.336], [8.978, 4.718, 12.613], [6.55, 6.152, 5.942], [5.538, 9.831, 23.854], [8.004, 8.412, 22.512], [2.988, 9.954, 23.968], [2.978, 7.044, 13.6], [1.744, 10.287, 19.724], [0.374, 1.334, 21.926], [6.162, 8.205, 16.383], [10.511, 9.982, 24.01], [9.84, 1.408, 23.658], [5.066, 3.012, 19.064], [1.273, 6.549, 20.346], [9.866, 3.114, 19.372], [9.607, 4.745, 23.525], [2.101, 2.836, 20.105], [7.04, 1.264, 18.252], [4.129, 9.47, 13.695], [4.414, 9.164, 16.733], [10.426, 4.575, 21.73], [3.1, 6.612, 23.895], [8.028, 4.56, 22.341], [8.284, 10.109, 18.868], [0.603, 3.071, 23.804], [8.473, 6.437, 23.985], [6.76, 10.016, 22.284], [6.606, 9.225, 14.654], [1.478, 4.734, 18.091], [7.386, 2.817, 20.836], [8.564, 4.308, 20.373], [5.568, 1.356, 22.049], [8.045, 6.974, 18.56], [4.243, 8.294, 23.406], [1.933, 3.067, 22.278], [3.286, 10.029, 18.431], [2.756, 8.321, 21.992], [1.644, 10.018, 22.361], [7.413, 6.395, 16.486], [4.295, 1.108, 23.658], [0.568, 1.378, 19.662], [7.349, 4.154, 14.983], [9.665, 8.087, 23.562], [0.413, 6.497, 23.866], [6.868, 10.192, 20.33], [2.833, 4.859, 22.051], [2.045, 10.039, 16.372], [5.82, 1.798, 24.666], [5.995, 1.555, 20.024], [10.214, 4.867, 15.514], [8.69, 3.017, 24.366], [6.969, 6.386, 22.468], [3.141, 8.399, 15.251], [8.079, 0.927, 22.937], [3.458, 8.06, 19.126], [4.362, 4.995, 23.56], [1.997, 6.691, 18.651], [9.372, 0.614, 20.065], [5.438, 8.123, 21.622], [5.28, 5.398, 21.749], [3.519, 3.072, 23.729], [8.175, 1.138, 12.983], [7.324, 6.122, 20.333], [4.563, 4.276, 16.847], [5.591, 6.824, 23.842], [2.773, 1.203, 22.137], [1.726, 6.522, 22.297], [2.055, 1.625, 16.005], [5.886, 1.933, 15.852], [6.051, 4.35, 24.346], [6.018, 7.467, 18.428], [4.976, 6.857, 20.008], [8.007, 8.787, 17.145], [3.259, 3.54, 18.585], [6.88, 2.865, 23.427], [2.142, 3.669, 15.836], [7.503, 4.875, 11.434], [0.932, 4.093, 14.724], [2.728, 6.616, 16.352], [10.386, 9.087, 16.213], [9.258, 9.219, 12.882], [9.408, 5.495, 18.633], [8.817, 8.351, 19.59], [0.553, 7.737, 17.521], [3.667, 5.245, 15.212], [6.656, 1.258, 10.755], [0.319, 8.344, 22.066], [0.533, 2.637, 14.289], [3.356, 1.656, 17.444], [4.471, 0.308, 19.605], [3.698, 5.486, 19.205], [6.616, 7.275, 9.922], [4.969, 7.068, 15.215], [3.326, 0.17, 13.009], [8.84, 2.868, 16.736], [4.556, 4.249, 14.017], [10.244, 3.896, 17.464], [6.497, 3.054, 17.088], [9.811, 0.192, 14.944], [8.287, 5.697, 14.742], [7.252, 4.207, 18.349], [6.785, 5.98, 12.74], [10.045, 10.307, 17.644]]}, "run_times": ["melt and quench of 2 cells with the learned potential PET-MAD, 64 runs (172 atoms): 2,895 to 4,950 s each on 4 vCPUs (AMD EPYC, Intel Xeon).", "r²SCAN relaxation, 128 runs (172 atoms): 465 to 4,455 s each on 16 vCPUs (AMD EPYC, Intel Xeon).", "HSE06 single point, 4 runs (172 atoms): 569 to 924 s each on 16 vCPUs (AMD EPYC)."]}